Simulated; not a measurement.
{"formula": "K3BiAs6Se12", "space_group": "P-3", "property": "spin–orbit splittings at the band edges", "method": {"name": "r²SCAN with spin–orbit coupling", "program": "dft", "known_error": "In our tests on 11 semiconductors with no atom heavier than tellurium, r²SCAN's split-off energies were typically 5% under the measured ones (in Carrier and Wei, arXiv:cond-mat/0403409), while its gaps are usually too narrow, and its spin splittings have had only one test against measurement (Sakano et al., arXiv:1205.3005)."}, "notes": ["The bands, and so the gap, were made self-consistent with spin–orbit coupling, with no atom moved.", "The crystal has an inversion, which with time reversal keeps every level twofold, so no band's spins are split.", "The remaining notes are on the crystal's structure and ground state.", "Without spin–orbit coupling, the gap in r²SCAN+rVV10 of a compound of Pb, Bi or Po can be far wider than the real one, as it is in PbTe and Bi₂Te₃.", "With spin–orbit coupling a gap in r²SCAN+rVV10 is usually too narrow, so it needn't be nearer the real one than the gap without."], "caution": "The crystal's structure or ground state is in some doubt; see the notes after the results.", "structure": {"cell": {"a": 9.752, "c": 7.622}, "sites": [["K", "1a", 0, 0, 0], ["K", "2d", "1/3", "2/3", 0.172], ["Bi", "1b", 0, 0, 0.5], ["As", "6g", 0.156, 0.4549, 0.6313], ["Se", "6g", 0.0635, 0.7861, 0.2808], ["Se", "6g", 0.0946, 0.629, 0.8062]], "relaxed_in": "r²SCAN+rVV10", "starting_structure": "a calculated one from the Materials Project"}, "values": {"r²SCAN_gap_without_the_coupling_eV": 1.72, "r²SCAN_gap_with_the_coupling_eV": 1.49, "valence_top_at": "A", "conduction_bottom_at": "A", "valence_spin_splitting_meV": 0, "valence_spin_splitting_coefficient_α_eV_Å": 0, "conduction_spin_splitting_meV": 0, "conduction_spin_splitting_coefficient_α_eV_Å": 0}, "ground_state": {"method": "r²SCAN+rVV10", "program": "dft", "energy_above_hull_meV_per_atom": 0, "magnetic_order": "none"}, "notes_on_the_results": {"notes": ["Without the coupling, neither edge is a threefold level that lies clear of the other bands, so no split-off energy is given.", "The remaining notes are on the crystal's structure and ground state.", "The ground state's band edges weren't searched for again with spin–orbit coupling, so its gap with that may be too wide."]}, "run_times": {"this_property": ["r²SCAN single point (22 atoms, 18 k-points): 15 s on 4 vCPUs (Intel Xeon 6975P-C).", "r²SCAN single point (22 atoms, 80 k-points): 14 s on 16 vCPUs (AMD EPYC).", "r²SCAN single point with band energies (22 atoms, 18 k-points, bands at 21 k-points): 12 s on 16 vCPUs (AMD EPYC).", "r²SCAN single point with band energies (22 atoms, 18 k-points, bands at 11 k-points): 32 s on 4 vCPUs (AMD EPYC).", "r²SCAN+SOC single point with band energies (22 atoms, 18 k-points, with a search for the band edges over many further k-points): 28 s on 16 vCPUs (AMD EPYC).", "Together these used 18 vCPU-minutes."]}}